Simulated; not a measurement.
{"formula": "CaAg3Fe4O12", "space_group": "Im-3", "property": "band gap", "method": {"name": "HSE06, without phonons or spin–orbit coupling", "program": "dft", "known_error": "In our tests HSE06 left no gap in two magnets that are measured to have one of about 1 eV or more."}, "notes": ["The calculation keeps the crystal's symmetry, so it could miss a gap that needs orbitals or charges to order, or atoms to pair.", "The remaining notes are on the crystal's structure and ground state.", "r²SCAN+U can choose the wrong magnetic order, or give one to a crystal that really has none."], "caution": "Some of these results are doubtful; see the notes after them.", "values": {"band_gap_eV": 0.0, "sizes_of_the_largest_moments_within_atomic_spheres_μB": {"Fe": 3.9}}, "structure": {"cell": {"a": 7.531}, "sites": [["Ag", "6b", 0, 0.5, 0.5], ["Ca", "2a", 0, 0, 0], ["Fe", "8c", 0.25, 0.25, 0.25], ["O", "24g", 0, 0.1781, 0.3]], "relaxed_in": "r²SCAN+U (U = 2.5 eV on Fe)", "starting_structure": "a calculated one from the Open Quantum Materials Database"}, "ground_state": {"method": "r²SCAN+U", "program": "dft", "energy_above_hull_meV_per_atom": 28, "band_gap_eV": 0.0, "magnetic_order": "antiferromagnetic"}, "notes_on_the_results": {"notes": ["Those differ slightly, which adds to the error of any difference between the runs, and can by itself fail a check.", "The remaining notes are on the crystal's structure and ground state.", "In its magnetic order, a distortion strains the crystal by up to 0.6%, which is averaged out in the structure that is given.", "The ground state's Fermi level lies about 0.4 eV below a gap of about 0.5 eV, with 1 hole between them for every 20 atoms.", "The crystal comes out as a metal with its U, which suits insulators: a U favours moments, and an order of charges or orbitals that would open a gap can be missed."]}, "run_times": {"this_property": ["HSE06 single point with band energies (20 atoms, 4×4×4 k-mesh, bands at 4 k-points, spin-polarised): 7.0 min on 16 vCPUs (Intel Xeon).", "PBEsol+U single point, 2 runs (20 atoms, 16 k-points, spin-polarised): 13 s each on 4 vCPUs (Intel Xeon).", "PBEsol+U search for the lowest filling of the orbitals (20 atoms, 16 k-points, spin-polarised, light settings): 17 s on 4 vCPUs (Intel Xeon).", "HSE06 single point with band energies (20 atoms, 4×4×4 k-mesh, bands at 4 k-points, spin-polarised): 2.8 min on 16 vCPUs (Intel Xeon).", "Together these used 2.6 vCPU-hours."]}}